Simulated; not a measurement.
{"formula": "Cd4BeTe5", "space_group": "I-4", "property": "electronic permittivity and Born charges", "method": {"name": "HSE06 perturbation theory, with the ions held, on the structure from r²SCAN+rVV10", "program": "dft", "known_error": "In our tests of HSE06 on 19 crystals without moments, the electronic permittivity was typically 2% from the measured one, and at worst 35% too low."}, "notes": ["Those differ slightly, which adds to the error of any difference between the runs, and can by itself fail a check.", "The indices and the reflectance, at normal incidence, hold well below the gap and above the vibrations, and the polarisability is by Clausius and Mossotti's relation. A single permittivity is a mean over directions, and the single index and the reflectance follow from the mean electronic permittivity. The principal indices are listed lowest first, and the birefringence is their spread.", "Tensors have x along a and y in the plane of a and b, and a Born tensor is that of the atom at its site's listed position, with a row for each direction of the field. An element's sites are numbered in the structure's order.", "The structure's stability wasn't tested in HSE06.", "The values leave out spin–orbit coupling.", "The remaining notes are on the crystal's structure and ground state.", "The gap in r²SCAN+rVV10 is typically 20 to 30% too narrow, by our tests.", "With spin–orbit coupling a gap in r²SCAN+rVV10 is usually too narrow, so it needn't be nearer the real one than the gap without."], "caution": "Some of these results are doubtful; see the notes after them.", "structure": {"cell": {"a": 9.977, "c": 6.362}, "sites": [["Cd", "8g", 0.1027, 0.2914, 0.4993], ["Be", "2a", 0, 0, 0], ["Te", "2c", 0, 0.5, 0.25], ["Te", "8g", 0.0872, 0.817, 0.7801]], "relaxed_in": "r²SCAN+rVV10", "starting_structure": "a calculated one, made by putting other elements into a structure from the Materials Project or the Crystallography Open Database and relaxing it with the learned potential PET-OMat"}, "values": {"electronic_permittivity": 7.11, "refractive_index": 2.67, "principal_refractive_indices": [2.662, 2.662, 2.675], "birefringence": 0.013, "reflectance_below_the_gap": 0.207, "electronic_polarisability_Å3_per_formula_unit": 50.7, "electronic_permittivity_tensor": [[7.09, 0, 0], [0, 7.09, 0], [0, 0, 7.16]], "born_charges_e": [{"site": "Cd", "mean": 2.19, "tensor": [[2.1, 0.12, -0.06], [0.09, 2.25, -0.05], [0.1, 0.01, 2.21]]}, {"site": "Be", "mean": 1.6, "tensor": [[1.61, -0.05, 0], [0.05, 1.61, 0], [0, 0, 1.59]]}, {"site": "Te1", "mean": -2.15, "tensor": [[-2.19, 0.06, 0], [-0.06, -2.19, 0], [0, 0, -2.09]]}, {"site": "Te2", "mean": -2.05, "tensor": [[-1.98, 0.14, 0.08], [0.17, -2.09, -0.12], [0.03, -0.17, -2.09]]}]}, "ground_state": {"method": "r²SCAN+rVV10", "program": "dft", "energy_above_hull_meV_per_atom": 11, "magnetic_order": "none"}, "notes_on_the_results": {"notes": ["The field's k-mesh was a little too coarse. So HSE06's response is corrected by two thirds of the change that r²SCAN shows from that mesh to a converged one, since HSE06's electronic permittivity changed by about that share in our tests. Uncorrected, the mean electronic permittivity is 7.04."]}, "run_times": {"this_property": ["HSE06 single point (10 atoms, 3×3×3 k-mesh): 23 s on 16 vCPUs (AMD EPYC).", "HSE06 DFPT permittivity and Born charges with their ground state, 2 runs (10 atoms): 15 min (3×3×3 k-mesh, 4×4×4 k-mesh for the field's response in a reduced basis, 2×2×2 k-mesh for the exact exchange in that response) and 27 min (81 k-points) on 32 vCPUs (AMD EPYC).", "r²SCAN DFPT permittivity and Born charges with their ground state (10 atoms, 81 k-points): 2.6 min on 16 vCPUs (AMD EPYC).", "r²SCAN DFPT permittivity and Born charges with their ground state (10 atoms, 45 k-points, 6×6×6 k-mesh for the density and further k-points of its own for the field's response): 5.7 min on 4 vCPUs (Intel Xeon 6975P-C).", "Together these used 24 vCPU-hours."]}}